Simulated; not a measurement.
{"formula": "YCuAs2", "space_group": "P4/nmm", "property": "phonon-limited electrical resistivity", "method": {"name": "An attempt at harmonic phonons and their coupling to the electrons by linear response in r²SCAN, without spin–orbit coupling, and then at the Boltzmann equation, whose result our own script scales to the converged plasma energy", "program": "dft", "known_error": "In our tests, several metals that have been made had an imaginary phonon in PBEsol, and of the 48 that didn't, three had one in r²SCAN."}, "notes": ["The DFT code relaxed the crystal again in r²SCAN, where its volume is the same. Linear response gave its harmonic phonons and their coupling to the electrons, on a mesh that stands for a supercell 12 Å wide. The electrons' smearing of 0.4 eV, with which the phonons were calculated, can hide a weak charge-density wave. For the sums over the Fermi surface, the phonons and their coupling were interpolated onto a much denser mesh."], "caution": "Some of these results are doubtful; see the notes after them.", "values": {"resistivity_300K_microohm_cm": null}, "structure": {"origin_choice": 2, "cell": {"a": 3.884, "c": 9.925}, "sites": [["Y", "2c", 0.25, 0.25, 0.2643], ["Cu", "2a", 0.75, 0.25, 0], ["As", "2b", 0.75, 0.25, 0.5], ["As", "2c", 0.25, 0.25, 0.8429]], "relaxed_in": "r²SCAN", "starting_structure": "a measured one from the Crystallography Open Database"}, "ground_state": {"method": "r²SCAN", "program": "dft", "energy_above_hull_meV_per_atom": 0, "magnetic_order": "none"}, "notes_on_the_results": {"notes": ["No value is given. In r²SCAN it has an imaginary harmonic phonon, of 4.7i meV at Γ, with 128 k-points. An earlier run, on another mesh of 486 k-points, found the phonons at that same wavevector real. So that mode depends on the meshes, and these runs don't settle whether the crystal is stable. Over the two modes of that frequency, As has 94% of the atoms' mean square displacement. That displacement is 100% in the plane of a and b. Of the mean square motion between As and its nearest neighbours (As and Cu), 50% is along the bonds and the rest across them. The run stops at the first phonon past about 2.5i meV, so any that it hadn't reached may be more strongly imaginary. There were 2 runs, in which the phonons' mesh, the k-points and the Fermi surface's mesh stood for supercells of the following widths. At 12, 35 and 93 Å, some phonons came out imaginary between the calculated wavevectors, and λ was 0.51. At 15, 30 and 118 Å, a calculated phonon was imaginary, at 4.7i meV. The last run that gave numbers is the one at 12, 35 and 93 Å.", "The run's numbers follow all the same. They may be far off.", "By the Boltzmann equation, phonons give a perfect crystal 28.9 μΩ cm at 300 K, as the inverse of its mean conductivity. It is 19.9 in the plane of a and b, and 277 along c.", "Carriers, in r²SCAN: a plasma energy of 5.33 eV, 0.18 states per eV per atom at the Fermi level, and a root mean square speed of 1.07 × 10⁶ m/s. The plasma energy is a root mean square over directions. It is 6.48 in the plane of a and b, and 1.18 along c. The density of states is averaged over much less than 0.1 eV, and a mean over that range differs from it.", "Scattering: λ = 0.51, and λ_tr = 1.17 with each collision counted by how much it turns the current. Half of λ_tr comes from phonons under 11.2 meV. The lifetime, by Drude's formula, is 5.96 fs.", "In μΩ cm, the resistivity is 1207 λ_tr over the square of the plasma energy in eV, times 0.98 for how fully 300 K excites the phonons, and times 0.60 for the rest: the current favours the states that scatter least, and the bands change within kT of the Fermi level. With only the temperature and the phonons' excitation changed, as in Ziman's formula, it rises by 0.347% per K at 300 K, and falls to 5.8 μΩ cm at 77 K, where that formula errs high. Half of the resistivity at 77 K comes from phonons under 10.6 meV.", "The mean free path, weighted by the current, is 10.3 nm. A square wire 8 nm wide along a, the best of three directions at right angles, would have 39.6 μΩ cm, if its walls scatter every electron diffusely. Wires in other directions may differ: in our two tests on cubic metals, they gave up to 7% more in NiAl, and about twice as much in ReO₃.", "By Drude's formula, the resistivity is scaled from the plasma energy on the Fermi surface's mesh to the converged one. The mean free path isn't scaled, and its change with the mesh isn't given. With an eighth of the points on the mesh for the Fermi surface, the resistivity comes out 15% lower, and changes by up to 17% along single directions, and the wire's differs by 6%. The density of states on the mesh for the Fermi surface is 3% above the converged one, so λ is probably about as much too high. The figure that is given for the states at the Fermi level is the converged one, and not the mesh's. These numbers are from the run at 12, 35 and 93 Å. At q = (0.5, 0, 0), q = (0.5, 0, 0.5), q = (0.5, 0.5, 0) and q = (0.5, 0.5, 0.5) in the reciprocal axes of the cell that is given, where a distortion would double the primitive cell, the phonons are merely interpolated, so an instability there could be missed. The usual correction of the interpolated phonons, from the Fermi surface's mesh, couldn't be had, so they are interpolated plainly, which can put λ a fifth or more off."]}, "run_times": {"this_property": ["r²SCAN single point, 2 runs (8 atoms): 10 s (72 k-points) and 20 s (588 k-points) on 4 vCPUs (AMD EPYC).", "r²SCAN relaxation (8 atoms, 256 k-points, 2 steps): 14 s on 4 vCPUs (AMD EPYC).", "r²SCAN DFPT electron–phonon coupling with its ground state, Boltzmann resistivity and Eliashberg equations (8 atoms, 486 k-points, 18-point q-mesh, 9,216-point fine k- and q-mesh): 76 min on 60 vCPUs (Intel Xeon).", "r²SCAN DFPT electron–phonon coupling with its ground state, Boltzmann resistivity and Eliashberg equations, stopped early after an imaginary phonon (8 atoms, 128 k-points, 16-point q-mesh): 2.0 min on 60 vCPUs (Intel Xeon).", "Together these used 78 vCPU-hours."]}}